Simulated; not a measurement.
{"material": "amorphous As₂₇S₇₃", "nominal_atomic_percent": {"As": 27.0, "S": 73.0}, "how_its_cells_were_made": "A learned potential (a NEP) cooled 6 melts of about 100 atoms (starting temperature 1200 K) at 0.7 K/ps, under 0.3 GPa, and another, PET-MAD, annealed them. VASP, in r²SCAN+rVV10 without spin, then relaxed each glass's atoms and volume at 0 K. The melts were cooled under a load, which was chosen to bring six trial glasses near their measured densities. So fast a quench leaves more disorder than a real glass has, and the composition may really crystallise or unmix.", "cell": "Number 2 of 6. One cell's values scatter about the glass's.", "atoms_in_the_cell": {"As": 28, "S": 75}, "structure": {"method": "A learned potential's quench, last relaxed in r²SCAN+rVV10 by our DFT code.", "cubic_cell_side_angstrom": 13.995, "positions_angstrom": {"As": [[0.98, 1.5, 12.41], [6.18, 4.58, 5.46], [0.59, 9.17, 3.24], [12.69, 4.42, 1.92], [10.69, 9.21, 13.82], [2.53, 12.54, 8.63], [7.41, 6.65, 1.62], [1.5, 4.66, 12.15], [4.43, 2.72, 12.0], [0.36, 6.71, 0.7], [3.07, 0.53, 6.06], [7.98, 4.19, 11.65], [4.84, 6.17, 7.86], [5.97, 13.07, 7.25], [2.56, 7.11, 5.28], [11.28, 11.41, 6.08], [8.82, 3.49, 2.3], [10.52, 10.45, 10.47], [13.31, 11.48, 8.88], [10.86, 0.53, 6.23], [5.19, 9.93, 1.75], [11.99, 10.91, 2.12], [5.28, 7.25, 11.42], [13.1, 13.97, 3.38], [9.97, 5.3, 9.04], [6.66, 1.05, 10.15], [6.81, 11.59, 3.98], [4.0, 9.63, 9.75]], "S": [[6.68, 13.59, 5.18], [3.54, 4.46, 13.14], [0.58, 13.29, 11.86], [9.52, 6.59, 2.42], [9.02, 3.08, 5.82], [1.98, 4.86, 9.89], [0.11, 1.24, 1.72], [6.9, 4.4, 1.57], [3.21, 12.27, 6.39], [6.9, 6.19, 6.89], [12.2, 6.01, 0.37], [0.06, 7.51, 9.21], [7.06, 2.69, 6.43], [13.1, 0.61, 6.65], [0.89, 4.57, 1.35], [6.81, 0.94, 13.34], [12.79, 13.18, 12.81], [9.86, 10.19, 1.69], [6.92, 5.5, 10.26], [9.98, 13.93, 0.94], [6.43, 10.57, 7.09], [8.85, 6.54, 4.43], [4.81, 1.27, 13.72], [2.02, 6.81, 9.33], [12.39, 9.99, 7.41], [1.12, 11.34, 2.53], [11.08, 1.64, 0.62], [7.64, 1.54, 2.61], [4.76, 10.73, 3.88], [12.46, 0.97, 10.14], [3.6, 7.08, 1.77], [1.41, 10.58, 8.81], [12.87, 9.84, 0.34], [9.81, 8.3, 10.75], [1.25, 6.84, 12.61], [3.13, 9.04, 1.28], [2.66, 1.79, 10.89], [4.0, 8.01, 6.72], [4.39, 11.96, 9.76], [12.41, 9.44, 3.81], [7.66, 13.71, 8.59], [6.98, 13.54, 11.86], [12.29, 4.85, 8.86], [0.85, 12.67, 4.05], [4.62, 0.93, 7.65], [8.32, 10.19, 7.49], [8.14, 7.09, 13.52], [13.15, 6.35, 7.78], [9.4, 10.07, 5.73], [5.95, 8.39, 9.55], [10.2, 2.38, 7.32], [4.14, 4.44, 6.43], [10.5, 12.81, 7.68], [3.92, 9.29, 11.92], [4.25, 1.0, 4.13], [1.55, 9.18, 5.25], [11.33, 13.78, 11.37], [9.91, 7.6, 8.82], [6.83, 12.41, 1.74], [2.11, 0.94, 1.72], [12.78, 10.3, 10.74], [2.96, 2.23, 3.14], [6.6, 8.35, 12.94], [10.58, 6.69, 5.48], [13.61, 1.59, 4.91], [11.69, 4.95, 5.18], [13.18, 2.48, 11.3], [9.89, 10.95, 12.57], [13.21, 5.48, 3.92], [8.5, 2.31, 10.36], [9.26, 0.28, 2.86], [9.69, 3.1, 0.19], [4.28, 7.17, 3.7], [5.03, 12.0, 0.88], [10.15, 4.91, 11.23]]}}, "density": {"method": "The volume that VASP's r²SCAN+rVV10 gave after the learned potential's quench.", "known_error": "It was about 4% under the measured density in 32 chalcogenide glasses and films.", "g_per_cm3": 2.73}, "thermal_conductivity": {"method": "Calculated by the harmonic theory of Allen and Feldman, in r²SCAN+rVV10 without spin, by our plane-wave PAW DFT code. That relaxed the cell's atoms again at its volume, to 0.003 eV/Å, and found its force constants by perturbation theory, at 300 eV and Γ. They were interpolated to 4×4×4 wavevectors. The long-ranged forces of the Born charges are left out in this cell, where the filled and empty levels at that k-point, which may be a defect's, lie within 0.5 eV, and the levels there are smeared by 0.05 eV. A mode's diffusivity sums its couplings to the others by the heat flux, and we gave that sum's delta function a Gaussian's standard deviation of 0.55 meV, which is four spacings of the lower half of the modes. The modes have Bose–Einstein statistics, and the structure is frozen at every temperature. Anharmonicity, the long free paths of sound waves, any electrons' heat and a film's interfaces are left out.", "known_error": "It usually reads low, and it failed its check on changes. For about 35 chalcogenide glasses and films at room temperature, it gave a median of about 0.75 of the measured value, and 0.6 to 1.15 for eight in ten. Most bulk selenides read about 0.7, as did Ge₂Sb₂Te₅, the best-measured film, while one laboratory's films and two Te-rich glasses mostly read high. It followed the changes among bulk Ge–Ga–Se glasses, but among like tellurides it did worse than assuming none. Other temperatures are unchecked, and many such glasses soften or crystallise below 600 K.", "at_300_k_w_per_m_k": 0.175, "along_x_y_and_z_at_300_k_w_per_m_k": [0.186, 0.176, 0.163], "by_temperature_w_per_m_k": {"100 K": 0.151, "150 K": 0.164, "200 K": 0.17, "250 K": 0.173, "300 K": 0.175, "400 K": 0.177, "500 K": 0.178, "600 K": 0.179}}, "run_times": ["r²SCAN+rVV10 relaxation, perturbation theory and Allen–Feldman sums in our DFT code (103 atoms): 743 s on 16 vCPUs (Intel Xeon)."]}